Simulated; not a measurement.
{"formula": "MgGaF5", "space_group": "Immm", "property": "orbital make-up of the electronic states", "method": {"name": "r²SCAN, with Löwdin's projections of the states", "program": "our DFT code", "known_error": "In our tests on 61 crystals, our DFT code and VASP agreed within 0.05 eV on a centre and 1 point on a share nine times in ten, but another choice of orbitals often changes a share by 10 to 60% of itself, and typically moves a centre by 0.1 eV, or by 0.3 for an early metal's d and 0.7 for a metal's p."}, "notes": ["Our DFT code projects the states on free atoms' orbitals, made orthogonal by Löwdin's method, and our own script averages over energy, so counts and shares are approximate.", "A shell's centre is the mean energy of the middle 80% of its filled states, over all its element's atoms, and its marks are the means around their 10% and 90% points. Its count includes its share of the bonds, so a formally empty shell has one too.", "What a shell has below the lowest energy that is counted, as in the 2s bands of N, O and F, is left out, so its count can be short.", "Energies are from the valence-band top, and states are counted down to −12 eV, or −17 for Ga 4s. A shell may have gaps between its marks, so its centre is a mean and needn't be a level. Weight in a distant band can pull a mark far out, and the centre too.", "The shares of the highest filled and the lowest empty state are means over any states that are degenerate with them. Those within 0.3 eV can differ, since a flatter band nearby can outweigh that state.", "The remaining notes are on the crystal's structure and ground state.", "The gap of a halide in r²SCAN is typically 25 to 35% too narrow, by our tests."], "caution": "Some of these results are doubtful; see the notes after them.", "structure": {"cell": {"a": 3.668, "b": 6.238, "c": 7.507}, "sites": [["Mg", "2a", 0, 0, 0], ["Ga", "2c", 0.5, 0.5, 0], ["F", "2d", 0.5, 0, 0.5], ["F", "4h", 0, 0.3044, 0.5], ["F", "4i", 0, 0, 0.251]], "relaxed_in": "r²SCAN", "starting_structure": "a calculated one from the Alexandria database"}, "values": {"filled_shells": {"Ga 4s": {"electrons_per_atom": 0.4, "centre_eV": -5.6, "lower_mark_eV": -6.2, "upper_mark_eV": -3.3}, "Ga 4p": {"electrons_per_atom": 0.5, "centre_eV": -3.26, "lower_mark_eV": -5.1, "upper_mark_eV": -1.6}, "F 2p": {"electrons_per_atom": 5.7, "centre_eV": -1.67, "lower_mark_eV": -4.1, "upper_mark_eV": -0.4}}, "shares_within_0.3_eV_of_the_valence_band_top_percent": {"F 2p": 100}, "shares_within_0.3_eV_of_the_conduction_band_bottom_percent": {"Ga 4s": 36, "F 2p": 4, "Ga 4p": 2, "the rest": 58}, "shares_of_the_highest_filled_state_percent": {"F 2p": 100}, "shares_of_the_lowest_empty_state_percent": {"Ga 4s": 36, "F 2p": 3, "the rest": 61}}, "ground_state": {"method": "r²SCAN", "program": "our DFT code", "energy_above_hull_meV_per_atom": 73, "magnetic_order": "none"}, "notes_on_the_results": {"notes": ["The rest of the states lies in shells that aren't named, such as most elements' outer s, or in no orbital, as between the atoms. At the conduction-band bottom it is so large that the named shells are a poor description. Most metals' empty p shells aren't projected on, so their neighbours' counts and shares take in part of that weight.", "The remaining notes are on the crystal's structure and ground state.", "Another structure of this formula, one built by analogy with a form of BaGaF₅, in space group P2_12_12_1, lies 36 meV per atom below the crystal."]}, "run_times": {"this_property": ["Our DFT code, r²SCAN single point with density of states (7 atoms, 8×8×8 k-mesh, 18×18×18 k-mesh for the density of states): 10 s on 16 vCPUs (AMD EPYC)."]}}